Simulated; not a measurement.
{"formula": "Ba4Cu", "space_group": "Pm-3m", "property": "plasma frequency and Fermi velocity", "method": {"name": "r²SCAN", "program": "The DFT code and BoltzTraP2 26.3.1", "known_error": "In our tests on 28 metals, its plasma frequencies missed the measured ones by 13% in the median and were mostly too high, most of all in the magnets Fe and FeSn, at 1.7 and 2.6 times the measured."}, "notes": ["BoltzTraP2 interpolated the bands from 1639 irreducible k-points. The sums over the Fermi surface are at 300 K, without spin–orbit coupling, averaged over magnetic domains. The plasma frequency is Drude's, unscreened. All electrons are taken to have one mean free path λ, which isn't calculated. Correlations that make electrons heavier are left out.", "These are the figures of the magnetic order that is given, and can change much with that order."], "values": {"plasma_frequency_eV": 1.15, "rms_fermi_velocity_1e5_m_per_s": 2.72, "resistivity_times_mean_free_path_1e-16_ohm_m2": 110}, "structure": {"cell": {"a": 6.525}, "sites": [["Ba", "1a", 0, 0, 0], ["Ba", "3c", 0, 0.5, 0.5], ["Cu", "1b", 0.5, 0.5, 0.5]], "relaxed_in": "r²SCAN", "starting_structure": "a calculated one from the Alexandria database"}, "ground_state": {"method": "r²SCAN", "program": "dft", "energy_above_hull_meV_per_atom": null, "magnetic_order": "antiferromagnetic"}, "notes_on_the_results": {"notes": ["On their own k-mesh, these sums have 0.38 states per eV and atom at the Fermi level.", "The remaining notes are on the crystal's structure and ground state.", "The spin density's absolute value adds up to 1.45 μB per formula unit, and the moments within atomic spheres, without their signs, to 0.08. Before it's relaxed, this state lies 3.6 meV per atom below the one without spin, and 3.7 on a finer k-mesh. DFT often gives a metal weak moments that the real one lacks, so this one's may not be real.", "The energy above the hull has no value, since the competing phases weren't searched for spins that no one atom holds, which could lower them too. Another structure of this formula, one from Alexandria in space group Cmce, lies 32 meV per atom below the crystal's state without spin."]}, "run_times": {"this_property": ["r²SCAN single point with band energies, 3 runs (10 atoms, 6×6×6 k-mesh, spin-polarised): from 3.4 min (bands at 40 k-points) to 6.9 min (bands at 105 k-points) on 4 vCPUs (Intel Xeon), summing to 15 min.", "r²SCAN single point with band energies, 10 runs (10 atoms, 6×6×6 k-mesh, spin-polarised): from 53 s (bands at 244 k-points) to 7.1 min (bands at 546 k-points) on 16 vCPUs (Intel Xeon), summing to 35 min.", "BoltzTraP2, band interpolation and Boltzmann transport, 6 runs (10 atoms): from 5 s (22 bands, 244 irreducible k-points) to 28 s (22 bands, 1,639 irreducible k-points) on 4 vCPUs, summing to 66 s.", "Together these used 10 vCPU-hours."]}}